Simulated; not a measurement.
{"material": "amorphous SiO₂/largely crystalline HfO₂ with an oxide layer of 75% Dy and 25% Ta", "family": "dipole layers between amorphous silica and largely crystalline hafnia", "design": {"dopant": "Dy", "codopant": "Ta", "share": 25}, "added_cations_1e14_per_cm2": {"Dy": 5.44, "Ta": 1.81}, "method": "Learned potentials made this structure. NEP89 quenched the two films, and PET-MAD relaxed them, and then, with every mass set to 25 u, melted the middle of the stack at 5000 K, held it at 3200 K for 4.5 ps, cooled it to 1400 K in 9 ps and then to 100 K, and relaxed it. r²SCAN in our DFT code at 500 eV (PAW, Γ point, dipole correction) then relaxed it for up to 12 steps, towards 0.12 eV/Å. Atoms tagged 0 stayed where the potentials put them, and those tagged 2 moved as one body. The undoped stacks' and crystalline oxides' values were calculated beforehand in our DFT code, with the same PAW files. A threshold shift is the vacuum step of a blank, which is the same stack with a layer of HfO₂, less this stack's. The learned potential is poor for open 4f shells, so it melted Y in place of Dy, and only the DFT relaxation tells the two apart. There Dy is trivalent, with its 4f electrons held in the core, so their levels are left out of the gap.", "check_against_measurements": "This method missed its check: for six elements, differences between mean shifts were 0.32 V off, where 0.25 was allowed and predicting no change gives 0.44. That supports a large change's direction, and not its size. The other quantities are unchecked. Measured with Dy alone, in other stacks: about −0.25 V from a 1 nm cap, of which an unknown share reached the interface (Van Elshocht et al., Journal of Vacuum Science and Technology B 27, 209, 2009).", "limits": "There is no silicon channel, gate metal or fixed charge, and the layer was put at the interface by hand. The potentials have no explicit long-range electrostatics. PET-MAD's energies favour large dipoles more than r²SCAN's do, so it probably exaggerates differences between layers. The slab's free faces can set its gap. The melt's height is fixed by an assumed volume for each oxide, which the added thickness mostly repeats.", "note": "This is one small glass. Its step scatters from glass to glass by 0.6 to 1.2 V, depending on the layer, so only the mean of many is a prediction. A state's shares are as our DFT code divides it among the atoms, and another division would give other shares.", "caution": "Some of these results are doubtful; see the notes after them.", "zero_of_the_shifts": "The blank only adds HfO₂ to HfO₂, which should shift nothing, yet its vacuum step lies 0.26 ± 0.05 V from that of the stack with no layer, for an unknown cause. So the zero of these shifts is unsure by about that much, and those from the blank were mostly more negative than the measured ones.", "threshold_shift_of_all_cells_V": {"mean": -0.302, "standard_error": 0.072, "cells": 127, "mean_from_the_stack_with_no_layer": -0.039}, "r2SCAN": {"vacuum_step_hafnia_less_silica_eV": -1.948, "slab_gap_eV": 4.031, "highest_filled_state_shares": {"O": 0.95, "Si": 0.04, "Hf": 0.0, "Dy": 0.01, "Ta": 0.0}, "lowest_empty_state_shares": {"O": 0.41, "Si": 0.0, "Hf": 0.58, "Dy": 0.0, "Ta": 0.0}, "threshold_shift_V": 0.932, "largest_force_left_eV_per_angstrom": 0.083, "dopants": {"Dy": {"effective_coordination_number": 5.57, "oxygen_bond_angstrom": 2.289, "share_of_its_oxygens_on_Si": 0.55, "share_of_its_oxygens_on_Hf": 0.45}, "Ta": {"effective_coordination_number": 5.25, "oxygen_bond_angstrom": 1.96, "share_of_its_oxygens_on_Si": 0.27, "share_of_its_oxygens_on_Hf": 0.64}}, "Si_O_Si_bridges": 41, "oxygens_on_one_Si": 14, "O_O_bonds": 0}, "structure_from_the_learned_potentials": {"cell_angstrom": [10.5, 10.5, 29.0], "elements": "O Si O O O Si Si Si Si O O Si O O O O Si O O O O O O Si O Si O O O O O Si O O O O Si O O Si O O Si O Si Si O O O Si Si Si Si O Si Si O Si O O O Si Si O O O O O O O O O O Hf O O O Hf Hf Hf O O O Hf O O O O Hf Hf Hf Hf O Hf Hf O O O O O Hf Hf O O O Hf Hf Hf O O O O O O O Hf O O O O O O O Hf O O Hf Hf Hf O O Hf O O O O Hf O O O O O O Hf Dy O O O Dy Dy O Ta Ta O Dy O O O O O O O O Dy O Dy", "tags": "1001110111111100000110001101011101111010101110000101000111010000011100012222111221212111111121221122212122212222111211122112121221112211221122121111111111111111111111", "positions_angstrom": [[6.877, 0.341, 11.302], [4.524, 10.298, 5.733], [1.972, 4.996, 6.279], [3.091, 0.11, 9.468], [2.244, 4.508, 10.904], [4.271, 0.93, 15.926], [3.104, 3.962, 6.85], [9.258, 8.791, 13.441], [5.529, 9.972, 11.216], [0.858, 8.288, 10.323], [9.349, 10.162, 12.609], [1.129, 8.071, 11.903], [4.347, 0.488, 11.658], [7.428, 2.355, 9.639], [4.598, 0.019, 7.371], [3.506, 0.895, 5.07], [0.924, 6.164, 6.745], [7.426, 4.479, 6.126], [9.435, 8.549, 8.443], [8.081, 1.279, 14.257], [5.528, 8.739, 12.237], [1.912, 10.171, 6.675], [0.801, 6.593, 8.314], [9.848, 1.529, 6.078], [2.041, 6.757, 12.186], [6.168, 7.667, 13.249], [3.828, 8.836, 5.509], [0.135, 1.578, 14.02], [4.62, 3.964, 6.182], [0.464, 4.819, 12.956], [6.518, 6.288, 12.413], [10.342, 7.47, 9.313], [3.237, 8.404, 8.028], [5.826, 1.205, 15.562], [2.999, 4.699, 13.581], [3.689, 10.123, 15.131], [3.224, 1.211, 10.66], [7.57, 10.186, 7.327], [7.668, 8.328, 13.618], [2.565, 8.672, 6.553], [8.922, 1.975, 11.779], [9.697, 3.078, 6.484], [9.286, 1.196, 13.183], [5.817, 3.766, 12.916], [5.939, 4.845, 11.771], [2.15, 1.126, 5.953], [9.974, 0.565, 7.391], [9.91, 5.659, 6.361], [6.497, 2.114, 6.714], [3.518, 4.176, 9.921], [7.138, 0.727, 6.143], [8.044, 1.226, 10.622], [8.919, 4.444, 6.832], [8.658, 4.427, 8.451], [4.135, 9.626, 8.656], [7.372, 3.926, 9.295], [5.319, 9.325, 9.717], [1.944, 5.158, 12.368], [6.092, 4.233, 8.329], [2.033, 1.514, 11.657], [2.488, 2.455, 6.849], [8.942, 10.105, 8.209], [6.124, 3.7, 6.785], [1.508, 7.546, 6.071], [8.492, 1.073, 5.298], [7.28, 4.651, 10.761], [8.869, 0.218, 9.692], [9.452, 6.488, 10.2], [3.309, 4.565, 8.315], [6.03, 0.002, 5.197], [0.724, 1.404, 5.22], [4.725, 4.994, 10.701], [3.521, 2.791, 22.112], [5.271, 3.908, 22.393], [0.025, 5.318, 21.911], [5.265, 5.279, 23.862], [1.721, 8.659, 20.332], [6.814, 2.009, 20.008], [5.432, 4.6, 18.09], [7.024, 1.325, 23.503], [7.022, 0.068, 21.921], [9.572, 6.566, 14.797], [1.77, 0.029, 23.875], [3.482, 2.486, 19.78], [7.019, 8.042, 22.104], [5.033, 8.758, 20.25], [4.541, 6.195, 18.832], [0.144, 8.397, 18.249], [1.585, 4.79, 17.99], [5.162, 9.993, 18.66], [10.475, 7.256, 20.032], [0.203, 2.142, 19.989], [3.51, 5.319, 21.912], [10.064, 4.669, 14.975], [8.775, 3.907, 22.396], [8.768, 5.282, 23.863], [2.042, 1.074, 19.638], [10.214, 0.458, 19.011], [8.777, 0.029, 23.873], [5.272, 0.03, 23.876], [5.269, 9.16, 22.403], [3.48, 7.458, 19.894], [3.518, 0.067, 21.919], [10.082, 7.708, 12.543], [0.024, 2.792, 22.114], [3.515, 6.57, 23.497], [1.772, 3.909, 22.4], [8.749, 9.637, 18.496], [0.023, 0.07, 21.915], [0.018, 8.044, 22.107], [5.275, 2.472, 23.922], [1.764, 7.722, 23.926], [9.46, 5.714, 19.411], [10.463, 5.708, 16.956], [6.936, 3.034, 18.326], [3.523, 1.322, 23.503], [3.387, 2.145, 15.173], [2.87, 5.627, 16.479], [3.321, 8.772, 18.261], [1.774, 2.472, 23.93], [5.27, 7.72, 23.925], [8.523, 4.271, 13.764], [1.757, 6.258, 19.321], [7.017, 6.572, 23.492], [1.327, 0.287, 16.729], [7.014, 5.318, 21.907], [8.642, 4.344, 18.204], [8.77, 9.16, 22.399], [0.024, 1.321, 23.503], [1.505, 7.981, 15.957], [1.739, 3.558, 20.303], [1.597, 9.968, 18.44], [7.026, 2.793, 22.109], [8.765, 7.722, 23.924], [4.042, 0.877, 17.548], [8.872, 3.565, 16.248], [1.768, 9.16, 22.4], [3.517, 8.043, 22.113], [5.706, 9.149, 16.963], [7.13, 5.482, 17.695], [1.768, 5.28, 23.873], [8.773, 2.472, 23.93], [0.161, 3.203, 18.246], [0.018, 6.574, 23.496], [9.003, 5.672, 12.089], [5.279, 3.638, 20.18], [8.954, 8.642, 20.276], [9.724, 9.145, 14.932], [6.884, 3.123, 14.745], [2.17, 0.607, 13.597], [3.82, 2.584, 9.989], [3.227, 4.115, 15.361], [10.229, 7.646, 16.266], [3.336, 3.619, 18.124], [10.257, 1.651, 16.346], [7.094, 0.16, 19.114], [5.073, 4.142, 16.025], [8.776, 2.956, 20.179], [8.589, 0.475, 16.924], [1.325, 3.699, 15.772], [8.48, 8.316, 17.005], [1.703, 9.266, 12.743], [4.975, 1.142, 19.976], [7.3, 9.929, 15.602], [5.292, 7.473, 14.547], [3.795, 8.086, 16.033]]}, "structure_after_r2SCAN": {"cell_angstrom": [10.5, 10.5, 29.0], "elements": "O Si O O O Si Si Si Si O O Si O O O O Si O O O O O O Si O Si O O O O O Si O O O O Si O O Si O O Si O Si Si O O O Si Si Si Si O Si Si O Si O O O Si Si O O O O O O O O O O Hf O O O Hf Hf Hf O O O Hf O O O O Hf Hf Hf Hf O Hf Hf O O O O O Hf Hf O O O Hf Hf Hf O O O O O O O Hf O O O O O O O Hf O O Hf Hf Hf O O Hf O O O O Hf O O O O O O Hf Dy O O O Dy Dy O Ta Ta O Dy O O O O O O O O Dy O Dy", "tags": "1001110111111100000110001101011101111010101110000101000111010000011100012222111221212111111121221122212122212222111211122112121221112211221122121111111111111111111111", "positions_angstrom": [[6.988, 0.232, 11.271], [4.524, 10.298, 5.733], [1.972, 4.996, 6.279], [3.093, 0.055, 9.528], [2.13, 4.448, 10.779], [4.102, 0.908, 15.75], [3.104, 3.962, 6.85], [9.299, 8.89, 13.192], [5.573, 9.986, 11.113], [0.922, 8.315, 10.238], [9.596, 10.321, 12.524], [1.228, 8.072, 11.801], [4.502, 0.581, 11.574], [7.347, 2.326, 9.564], [4.598, 0.019, 7.371], [3.506, 0.895, 5.07], [0.924, 6.164, 6.745], [7.426, 4.479, 6.126], [9.435, 8.549, 8.443], [7.874, 1.172, 14.013], [5.434, 8.708, 12.075], [1.912, 10.171, 6.675], [0.801, 6.593, 8.314], [9.848, 1.529, 6.078], [2.055, 6.702, 12.066], [6.184, 7.7, 13.05], [3.828, 8.836, 5.509], [-0.109, 1.863, 13.997], [4.62, 3.964, 6.182], [0.354, 4.809, 12.779], [6.406, 6.242, 12.366], [10.354, 7.484, 9.295], [3.237, 8.404, 8.028], [5.654, 1.128, 15.383], [2.89, 4.627, 13.416], [3.513, 10.059, 15.049], [3.236, 1.18, 10.712], [7.57, 10.186, 7.327], [7.733, 8.348, 13.152], [2.565, 8.672, 6.553], [8.858, 2.062, 11.656], [9.697, 3.078, 6.484], [9.165, 1.321, 13.067], [5.689, 3.706, 12.811], [5.869, 4.797, 11.692], [2.15, 1.126, 5.953], [9.974, 0.565, 7.391], [9.91, 5.659, 6.361], [6.497, 2.114, 6.714], [3.461, 4.135, 9.886], [7.138, 0.727, 6.143], [8.024, 1.235, 10.537], [8.919, 4.444, 6.832], [8.658, 4.427, 8.451], [4.135, 9.626, 8.656], [7.367, 3.914, 9.273], [5.396, 9.35, 9.619], [1.843, 5.113, 12.22], [6.092, 4.233, 8.329], [2.089, 1.444, 11.778], [2.488, 2.455, 6.849], [8.942, 10.105, 8.209], [6.124, 3.7, 6.785], [1.508, 7.546, 6.071], [8.492, 1.073, 5.298], [7.241, 4.637, 10.735], [8.924, 0.251, 9.671], [9.434, 6.537, 10.187], [3.309, 4.565, 8.315], [6.03, 0.002, 5.197], [0.724, 1.404, 5.22], [4.645, 4.981, 10.658], [3.305, 2.748, 21.752], [5.055, 3.864, 22.033], [-0.192, 5.274, 21.551], [5.049, 5.235, 23.502], [1.503, 8.645, 19.974], [6.63, 1.975, 19.679], [5.257, 4.599, 17.829], [6.808, 1.281, 23.142], [6.806, 0.025, 21.561], [9.448, 6.436, 14.466], [1.554, -0.015, 23.514], [3.289, 2.358, 19.321], [6.803, 7.998, 21.744], [4.846, 8.68, 19.942], [4.332, 6.219, 18.47], [-0.099, 8.357, 17.923], [1.38, 4.721, 17.695], [4.981, 9.973, 18.444], [10.276, 7.226, 19.704], [0.013, 2.043, 19.664], [3.294, 5.275, 21.551], [9.935, 4.505, 14.718], [8.559, 3.863, 22.036], [8.552, 5.238, 23.503], [1.802, 0.978, 19.254], [9.97, 0.433, 18.537], [8.561, -0.014, 23.513], [5.056, -0.014, 23.516], [5.053, 9.116, 22.043], [3.25, 7.421, 19.565], [3.302, 0.024, 21.559], [10.176, 7.789, 12.415], [-0.192, 2.748, 21.754], [3.299, 6.526, 23.137], [1.556, 3.866, 22.04], [8.486, 9.525, 18.133], [-0.193, 0.026, 21.555], [-0.198, 8.0, 21.746], [5.059, 2.428, 23.562], [1.548, 7.679, 23.566], [9.288, 5.668, 19.113], [10.258, 5.619, 16.674], [6.739, 2.987, 17.994], [3.307, 1.279, 23.142], [3.224, 2.089, 14.994], [2.738, 5.648, 16.215], [3.135, 8.767, 17.95], [1.558, 2.428, 23.57], [5.053, 7.676, 23.564], [8.389, 4.159, 13.537], [1.556, 6.241, 18.999], [6.8, 6.529, 23.132], [1.147, 0.292, 16.318], [6.798, 5.274, 21.547], [8.444, 4.302, 17.936], [8.554, 9.116, 22.039], [-0.192, 1.277, 23.143], [1.338, 7.948, 15.8], [1.564, 3.465, 19.916], [1.368, 9.886, 18.007], [6.81, 2.749, 21.749], [8.549, 7.678, 23.563], [3.857, 0.931, 17.389], [8.661, 3.492, 16.015], [1.551, 9.116, 22.04], [3.301, 7.999, 21.752], [5.554, 9.117, 16.795], [6.956, 5.48, 17.488], [1.552, 5.236, 23.513], [8.557, 2.429, 23.569], [-0.061, 3.134, 17.958], [-0.198, 6.53, 23.136], [8.89, 5.828, 12.087], [5.036, 3.611, 19.802], [8.732, 8.597, 19.941], [9.618, 9.104, 14.741], [6.738, 3.041, 14.589], [1.835, 0.536, 13.701], [3.744, 2.552, 9.968], [3.098, 4.068, 15.195], [10.041, 7.535, 15.963], [3.151, 3.586, 17.726], [9.924, 1.568, 16.251], [6.913, 0.135, 18.84], [4.964, 4.124, 15.79], [8.58, 2.92, 19.857], [8.263, 0.318, 16.592], [1.211, 3.686, 15.645], [8.274, 8.161, 16.666], [1.875, 9.206, 12.672], [4.804, 1.11, 19.763], [6.993, 9.774, 15.247], [5.52, 7.74, 14.484], [3.686, 7.999, 15.839]]}, "notes_on_the_results": {"known_limit": "Where our DFT code holds a lanthanide's 4f shell in the core, it uses pslibrary's PAW files with an added f projector. That projector was set by agreement with VASP, so a repeat in VASP isn't wholly independent. "}, "run_times": ["melt and quench of 2 cells with the learned potential PET-MAD, 64 runs (166 atoms): 2,088 to 6,981 s each on 4 vCPUs (AMD EPYC, Intel Xeon).", "r²SCAN relaxation in our DFT code, 127 runs (166 atoms): 126 to 1,321 s each on 16 vCPUs (AMD EPYC, Intel Xeon).", "HSE06 single point in our DFT code, 4 runs (166 atoms): 553 to 970 s each on 16 vCPUs (AMD EPYC, Intel Xeon)."]}